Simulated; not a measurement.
{"formula": "Mg2SnSiN4", "space_group": "I-42m", "property": "vacancy", "of": {"defect": "Mg vacancy", "charge": 0}, "method": {"name": "r²SCAN supercell, relaxed in a fixed cell", "program": "dft", "known_error": "In 25 pure metals the vacancy's energy was 0.3 eV from the measured one on average and up to 1.1 eV off, and five vacancies other than O's in compounds with a gap were 0.2 to 1.1 eV too low; no alloy or metallic compound was checked, and of magnetic compounds only two oxides, whose O vacancies were 0.3 and 0.9 eV too high."}, "notes": ["It is in a supercell of 80 atoms that repeats every 10.1 Å.", "In the compound the chemical potential of Mg is at most its element's, and wherever it is lower, the vacancy costs less by as much.", "Only the neutral defect was calculated, though in a crystal with a gap a charged one may cost less.", "The values leave out spin–orbit coupling.", "The remaining notes are on the crystal's structure and ground state.", "The gap in r²SCAN is typically 20 to 30% too narrow, by our tests."], "caution": "Some of these results are doubtful; see the notes after them.", "values": {"formation_energy_with_its_atom_put_in_its_element_eV": 6.56, "the_same_with_no_atom_moved_eV": 6.89, "element_as": "hcp Mg (space group P6_3/mmc)", "change_of_net_moment_muB": 2.0}, "structure": {"cell": {"a": 4.511, "c": 9.482}, "sites": [["Mg", "4d", 0, 0.5, 0.25], ["Sn", "2a", 0, 0, 0], ["Si", "2b", 0, 0, 0.5], ["N", "8i", 0.2196, 0.2196, 0.3866]], "relaxed_in": "r²SCAN", "starting_structure": "a calculated one from the Alexandria database"}, "ground_state": {"method": "r²SCAN", "program": "dft", "energy_above_hull_meV_per_atom": 74, "magnetic_order": "none"}, "notes_on_the_results": {"notes": ["Relaxing moves the nearest atoms: 4 N by 0.09 Å outwards.", "The crystal's gap in r²SCAN is 1.82 eV, and the vacancy leaves 2.0 empty states in it, about 0.6 eV above the valence band. Its filled levels lie up to about 0.2 eV above the valence band.", "Many real oxides, nitrides and halides trap a hole on one or two anions beside a cation's vacancy, and a functional without exact exchange tends to spread it. So such a vacancy's empty levels may lie much deeper in the gap, and nothing here shows that it is a shallow acceptor.", "A learned potential (PET-OMat) gave DFT its first guess, and found no other low minimum by pushing the atoms around this vacancy. Two further starting structures for DFT had a new bond between two of the vacancy's anions. Those gave no clearly lower form. Also relaxed: the same site from a starting structure with bonded anions, 1.60 eV higher (its largest move is N's 0.80 Å, its shortest new contact is N–N at 1.68 Å and its highest filled level lies about 0.5 eV above the valence band); the same site from a starting structure with bonded anions, 2.40 eV higher (its largest move is N's 1.49 Å, its shortest new contact is N–N at 1.32 Å and its highest filled level lies about 0.7 eV above the valence band)."]}, "run_times": {"this_property": ["The learned potential PET-OMat, relaxations of a supercell with a vacancy (79 atoms, 1 defect position): 45 s on 16 vCPUs (AMD EPYC).", "r²SCAN relaxation in a fixed cell, 5 runs (8 k-points): from 24 s (79 atoms, 4 steps) to 82 s (79 atoms, spin-polarised, 5 steps) on 16 vCPUs (Intel Xeon), summing to 4.2 min.", "r²SCAN single point, 10 runs (79 atoms, spin-polarised): from 40 s to 89 s (both of those: 8 k-points) on 16 vCPUs (Intel Xeon), summing to 10 min.", "r²SCAN single point, 2 runs (8 atoms): 4 s (80 k-points) and 7 s (180 k-points) on 4 vCPUs (AMD EPYC).", "Together these used 4.1 vCPU-hours.", "Its runs, timed or not, include those on the perfect crystal, but not any shared ones behind its element's energy."]}}